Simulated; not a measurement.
{"formula": "ScMg3Ni4", "space_group": "P4/mmm", "property": "electric field gradients and quadrupole couplings", "method": {"name": "r²SCAN", "program": "our DFT code", "known_error": "In our tests on 74 crystals, none a known magnet or with a U, 83 quadrupole couplings lay typically 10% from the measured ones, but small ones can be far off, and in four salts with nearly degenerate d orbitals Fe's Mössbauer splittings were mostly 1.6 to 3 times too large."}, "notes": ["The gradients are for atoms at rest. Vzz is the tensor's principal value of largest size. A coupling is the size of eQVzz/h, for the isotope's tabulated quadrupole moment Q (Stone, IAEA, INDC(NDS)-0833, 2021). A site's number counts its element's sites in the structure's order.", "The gradients are those of the magnetic state, whose order, uneven filling of the orbitals or slight distortion can give a site a gradient or an asymmetry that the structure's symmetry forbids. Where it makes a site's atoms differ, the largest is given. An NQR line leaves out the hyperfine field of that order, which would split it."], "caution": "Some of these results are doubtful; see the notes after them.", "structure": {"cell": {"a": 3.087, "c": 11.989}, "sites": [["Sc", "1a", 0, 0, 0], ["Mg", "1b", 0, 0, 0.5], ["Mg", "2g", 0, 0, 0.2543], ["Ni", "2h", 0.5, 0.5, 0.1267], ["Ni", "2h", 0.5, 0.5, 0.3765]], "relaxed_in": "r²SCAN", "starting_structure": "a calculated one from the Alexandria database"}, "values": {"sites": {"Sc": {"Vzz_1e21_V_per_m2": 0.43, "asymmetry": 0.0, "Vzz_axis": "along c", "isotope": "45Sc", "quadrupole_coupling_size_MHz": 2.27, "highest_NQR_line_MHz": 0.486}, "Mg1": {"Vzz_1e21_V_per_m2": 0.04}, "Mg2": {"Vzz_1e21_V_per_m2": 0.04}, "Ni1": {"Vzz_1e21_V_per_m2": -0.59, "asymmetry": 0.0, "isotope": "61Ni", "quadrupole_coupling_size_MHz": 2.32, "highest_NQR_line_MHz": 1.16}, "Ni2": {"Vzz_1e21_V_per_m2": -0.59, "asymmetry": 0.0, "isotope": "61Ni", "quadrupole_coupling_size_MHz": 2.29, "highest_NQR_line_MHz": 1.15}}}, "ground_state": {"method": "r²SCAN", "program": "our DFT code", "energy_above_hull_meV_per_atom": 101, "magnetic_order": "ferromagnetic"}, "notes_on_the_results": {"notes": ["At Sc, a coarser mesh of k-points changes the gradient by 6%.", "The gradient at Ni1 and Ni2 is less sure than the known error says. In our repeats of gradients over 0.3 × 10²¹ V/m² that passed our other checks, our DFT code's and VASP's sizes differed by over a quarter at 17 of 48 sites of Ni and 12 of 44 of Ir, against 4% of all others.", "At Mg1, Mg2, Ni1 and Ni2, a coarser mesh of k-points may change the gradient by up to a quarter, or by 0.04 × 10²¹ V/m² where it is small.", "At Mg1 the asymmetry comes out as 0.00, and 25Mg's coupling and highest NQR line as 0.175 and 0.052 MHz. Only Vzz is given as a value, and it shows only that the gradient is near zero, since in a metal so small a one may be mostly the k-mesh's noise.", "At Mg2 the asymmetry comes out as 0.00, and 25Mg's coupling and highest NQR line as 0.184 and 0.055 MHz. Only Vzz is given as a value, and it shows only that the gradient is near zero, since in a metal so small a one may be mostly the k-mesh's noise.", "The remaining notes are on the crystal's structure and ground state.", "DFT often gives a metal weak moments that the real one lacks, so this one's may not be real."]}, "run_times": {"this_property": ["Our DFT code, r²SCAN single point with electric field gradients, 2 runs (8 atoms, spin-polarised): 68 s (1,734 k-points) and 3.0 min (3,380 k-points) on 16 vCPUs (Intel Xeon)."]}}